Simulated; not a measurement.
{"step": "Cu(acac)* → Cu* + acac*", "abbreviations": {"acac": "acetylacetonate, C5H7O2"}, "face": "θ-CuAl₂(101)", "about": "Part of a network of reactions for the thermal atomic layer deposition of CuAl2 on itself. The slab was cut from the crystal at rev-vdW-DF2's lattice (a = 6.044, c = 4.870 Å), and is 6.3 Å thick, with its lowest 42% of atoms held and Al and Cu outermost. In rev-vdW-DF2 its surface energy is 20% above that of the lowest face that was tried, (001), at chemical potentials midway between those of the film's equilibria with its two neighbouring solids. In rev-vdW-DF2's tests of this slab with Cl, CO and an adatom, a finer k-mesh than the energies' moved an energy of adsorption by up to 0.03 eV (2.5%), a wider cell (where the site was the same) by 0.01 eV (1.1%), and more held layers by 0.11 eV (10.4%), where the percentages are of those energies' mean size. By rev-vdW-DF2's static energies this ending would take up more Al even at the film's Al-poor limit, so a lone fragment here binds to a face that would probably be partly covered. The film is taken to be this form of the crystal, though it may grow in another, or be amorphous.", "method": "Plane-wave PAW DFT in our DFT code. rev-vdW-DF2 made the structures and vibrations, from starts that learned potentials proposed, and r²SCAN+rVV10, optB88-vdW and RPBE are single points on those structures. optB88-vdW is close kin to rev-vdW-DF2, so their agreement shows little, and RPBE has no dispersion, so it binds large fragments too weakly. A star marks what is adsorbed. Each fragment is alone in its cell on a clean face, where a film that grows is crowded and rough. Energies are electronic, with no zero-point energy unless they say so. The slab is Al48Cu24, with its lowest 30 atoms held, in a cell of 1.41 nm² by 25 Å, with a dipole correction. Its k-mesh is 2×2 shifted for structures and 3×3 shifted for energies, which are extrapolated from a Gaussian smearing of 0.2 eV. Each energy had a search for lower electronic states. rev-vdW-DF2's also tested for a magnet, and the other methods have spin only where it found one. Wavenumbers are with the slab held still, so by the reduced mass the stretch of a bond to one of its atoms is too low, by up to about half where that atom is much the lighter. Reactants and products are each at their lowest found, and apart, from runs that aren't among those timed here. Atoms count as bonded within 1.22 times the sum of their covalent radii plus 0.1 Å, and hollows of different stacking aren't told apart.", "search": "The learned potential PET-MAD began 32 scans, and refined the lowest, which it also tried at 24 other places. Another learned potential climbed from 32 copies of the lowest tops. DFT tried 3 of the lowest paths, and a lower one may exist. Moves between sites and conformers are taken to be faster than the step. One calculator jumped between all these structures, which is the likely cause of any warning on its trajectory's energy.", "known_errors": ["Against 15 barriers of small molecules on Ru, Rh, Ir and NiAl, derived from measurements (three are those of functionals that match molecular beams, one of them RPBE), the mean absolute error was 0.41 eV (46% of the mean size) in rev-vdW-DF2, 0.50 (55%) in r²SCAN+rVV10, 0.35 (39%) in optB88-vdW and 0.16 (18%) in RPBE. On average rev-vdW-DF2 put the 7 from the gas 0.56 eV (77%) too low, the 5 splittings on the surface 0.29 eV (31%) too low and the 3 recombinations 0.28 eV (22%) too high. In rev-vdW-DF2, 29 differences between them of over 0.2 eV (0.87 on average) were 58% off, and 86% had the right sign. So rev-vdW-DF2 missed our pass mark (0.2 eV and 25%, with differences under 50% off and 85% right in sign). RPBE met it. Trends between faces are barely tested. No measured case had a halogen, a precursor or a large ligand, or was on Mo or a silicide.", "In all 26 whole reactions that were checked against tabulated enthalpies (of metal halides, carbonyls and RuO₄), all four methods put the way from the gaseous precursor to the film too far uphill, by a mean 1.6 to 1.9 eV a molecule (47% to 57% of the mean size). Their spread doesn't show this error, and how it's shared among the steps is unknown.", "A random 162 steps were searched again on PET-MAD alone, about three times as hard and from another seed. In rev-vdW-DF2 its top was over 0.1 eV lower (about 14% of a typical barrier) in 24, and that much higher in 11. Only 10 of the lower ones were converged saddles that lead to the products, and those were at most 0.5 eV lower.", "As a test of the program alone, VASP made r²SCAN+rVV10 single points on the same structures for 1099 steps of smaller fragments without spin. Its barriers differed from our DFT code's by a mean 0.004 eV (0.6% of their mean size), and by at most 0.03."], "outcome": "On the lowest proposed path DFT found no saddle, and its start relaxed straight to the products. The top is no stationary point: DFT relaxed it with its reacting coordinates held where PET-MAD's path was highest, and with springs on any other bond within the adsorbate that was about to part.", "top_above_the_reactants_eV": {"rev-vdW-DF2": -0.08, "r²SCAN+rVV10": -0.09, "optB88-vdW": -0.1, "RPBE": -0.03, "range": "0.07 eV, of values near zero (0.02 eV without RPBE)"}, "reaction_energy_eV": {"rev-vdW-DF2": -0.21, "r²SCAN+rVV10": -0.2, "optB88-vdW": -0.21, "RPBE": -0.24, "range": "0.04 eV, 19% of their mean size (0.01 eV without RPBE)", "signs": "agree"}, "rates": {"about": "By transition-state theory, at kT/h over the highest in free energy of the top and the two sides, with no tunnelling, diffusion or count of equivalent paths. Where two fragments meet, a constant is per site, and is to be multiplied by both coverages. The adsorbate's atoms vibrate harmonically on a rigid slab, with imaginary modes and those under 50 cm⁻¹ raised to that, which understates the entropy of what is loosely bound.", "°C": [200, 300, 400], "forward": {"rev-vdW-DF2_zero_point_change_to_the_top_eV": -0.01, "rev-vdW-DF2_prefactor_over_the_top_at_300_°C_per_s": "2.1e+12", "log10_rate_constant_per_s": {"rev-vdW-DF2": [13.0, 13.0, 12.9], "r²SCAN+rVV10": [13.0, 13.1, 13.0], "optB88-vdW": [13.0, 13.1, 13.1], "RPBE": [12.7, 12.6, 12.6], "range": [0.3, 0.5, 0.5], "range_without_RPBE": [0.0, 0.1, 0.2]}}, "backward": {"rev-vdW-DF2_zero_point_change_to_the_top_eV": 0.0, "rev-vdW-DF2_prefactor_over_the_top_at_300_°C_per_s": "1.9e+12", "log10_rate_constant_per_s": {"rev-vdW-DF2": [10.7, 11.1, 11.3], "r²SCAN+rVV10": [10.8, 11.3, 11.5], "optB88-vdW": [10.7, 11.1, 11.5], "RPBE": [10.0, 10.4, 10.7], "range": [0.8, 0.9, 0.8], "range_without_RPBE": [0.1, 0.2, 0.2]}}}, "in_rev-vdW-DF2": {"apart": {"Cu(acac)*": "Cu to 5 Al and 1 Cu; O to 1 Al (×2)", "Cu*": "Cu to 5 Al and 1 Cu", "acac*": "O to 1 Al (×2)"}, "along_the_path": {"top": {"eV_against_the_top_on_the_structures_mesh": 0.0, "parting_Cu1–O15_Å": 2.86, "bonded": "Cu to 5 Al and 2 Cu; O to 1 Al (×2)"}, "after": {"eV_against_the_top_on_the_structures_mesh": -0.02, "parting_Cu1–O15_Å": 3.14, "bonded": "Cu to 5 Al and 2 Cu; O to 1 Al (×2)"}}, "at_the_top": {"bonds_to_the_slab_Å": {"Cu1–Al(s)": [2.38, 2.39, 2.48, 2.86, 2.91], "Cu1–Cu(s)": [2.57, 2.67], "O7–Al(s)": [1.85], "O15–Al(s)": [1.88]}, "own_bonds_Å": {"C2–C6": 1.49, "C6–O7": 1.29, "C6–C8": 1.4, "C8–C10": 1.4, "C10–C11": 1.49, "C10–O15": 1.31}, "bader_charge_e": -1.93, "bader_charges_e": {"Cu1": -0.91, "C2": 0.01, "C6": 0.73, "O7": -1.33, "C8": -0.04, "C10": 0.69, "C11": 0.01, "O15": -1.32}, "work_function_eV": {"clean": 4.6, "with_it": 3.68}, "d_band_centre_of_the_bonded_atoms_when_clean_eV": -3.54, "largest_move_of_a_slab_atom_Å": 0.83, "wavenumbers_cm-1": "28 35 48 84 106 127 128 133 154 172 179 190 223 265 406 437 523 545 630 660 783 931 937 997 1006 1011 1011 1169 1279 1326 1343 1347 1406 1409 1417 1423 1487 1525 2926 2928 2981 2992 3053 3056 3121", "structure_Å": "Cu1 0.00 0.00 -0.23; C2 4.47 4.32 3.44; H3 4.11 5.36 3.38; H4 5.45 4.31 2.93; H5 4.60 4.02 4.48; C6 3.54 3.43 2.69; O7 3.28 3.79 1.47; C8 3.02 2.26 3.27; H9 3.30 2.02 4.29; C10 2.18 1.38 2.58; C11 1.70 0.11 3.20; H12 0.61 0.05 3.14; H13 2.03 0.00 4.24; H14 2.09 -0.74 2.61; O15 1.77 1.58 1.36; Al(s) -1.78 -0.13 -2.53; Cu(s) 0.24 -1.63 -2.20; Al(s) 1.35 0.81 -2.01; Al(s) -0.70 2.33 -0.68; Al(s) 2.26 -1.68 -0.72; Cu(s) -2.61 0.58 -0.26; Al(s) -1.56 -1.70 0.38; Al(s) 2.14 3.04 0.23"}}, "notes": ["Another path has a saddle in rev-vdW-DF2, at +0.16 eV from this top.", "In rev-vdW-DF2, r²SCAN+rVV10, optB88-vdW the top lies below the reactants or the products, so the barrier is only the rise to the higher of those."], "notes_on_the_results": {"doubts": ["The top moves an atom of the slab by 0.83 Å, so it doesn't simply lie on the face as that was cut."]}, "run_times": ["a search for a fragment's poses with the learned potential PET-MAD (87 atoms): 813 s on 16 vCPUs (AMD EPYC).", "a search for a step's saddles with the learned potential PET-MAD (87 atoms): 1,459 s on 16 vCPUs (AMD EPYC).", "rev-vdW-DF2 search for a saddle and its ends in our DFT code, with the learned potential PET-MAD choosing the steps, 2 runs (87 atoms): 376 to 667 s each on 16 vCPUs (AMD EPYC).", "rev-vdW-DF2 relaxation of a slab in our DFT code (72 atoms): 53 s on 16 vCPUs (Intel Xeon).", "rev-vdW-DF2 single point on a slab in our DFT code, with a search for lower electronic states, 3 runs (72 to 87 atoms): 18 to 382 s each on 16 vCPUs (AMD EPYC, Intel Xeon).", "r²SCAN+rVV10 single point on a slab in our DFT code, with a search for lower electronic states, 2 runs (72 to 87 atoms): 180 to 322 s each on 16 vCPUs (AMD EPYC, Intel Xeon).", "optB88-vdW single point on a slab in our DFT code, with a search for lower electronic states, 2 runs (72 to 87 atoms): 32 to 45 s each on 16 vCPUs (AMD EPYC, Intel Xeon).", "RPBE single point on a slab in our DFT code, with a search for lower electronic states, 2 runs (72 to 87 atoms): 27 to 60 s each on 16 vCPUs (AMD EPYC, Intel Xeon).", "searches for saddles and their ends with a learned potential, and not DFT (87 atoms): 48 s on one shared H100.", "rev-vdW-DF2 force constants of an adsorbate by finite differences in our DFT code, 3 runs (87 atoms): 662 to 1,068 s each on 16 vCPUs (Intel Xeon)."]}